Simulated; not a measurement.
{"formula": "RbI", "space_group": "Fm-3m", "property": "the cohesive energy", "method": {"name": "diffusion Monte Carlo on cohesion, starting from the crystal as relaxed in r²SCAN+rVV10", "program": "QMCPACK 4.4.0; Quantum ESPRESSO 7.5", "as_run": ["QMCPACK calculated the energy by diffusion Monte Carlo, with the nodes of LDA's orbitals, for the structure that r²SCAN+rVV10 relaxed, and moved no atom."], "by_quantity": ["cohesive energy: diffusion Monte Carlo"], "in_general": "Fixed-node diffusion Monte Carlo on LDA's orbitals with ccECP pseudopotentials, extrapolated from two supercells and two time steps, without vibrations or spin–orbit coupling. In our tests this set-up missed twelve simple crystals' measurements without zero-point energy (Goldzak et al., 2022) by 0.05 eV per atom on average and 0.12 at most. r²SCAN's average was 0.06. This set-up missed some compounds of Ti or later groups' metals by up to 0.8. Quantum ESPRESSO gives the crystal's orbitals and size corrections, and QMCPACK its energy. The free atoms are QMCPACK's on PySCF's orbitals, or PySCF's alone for H, Li, Be, Na and Mg. Our own scripts extrapolate the energies.", "caveats": ["Spin–orbit coupling, which is left out, lowers the free atoms by about 0.16 eV per atom, by measured or calculated levels, so the cohesive energy of RbI is too high by up to about that much, here and in a functional alike.", "The error is that of the walks' statistics and of the extrapolation from two supercells to an endless crystal, with an allowance for the fixed nodes and the pseudopotentials. That allowance, 0.06 eV per atom, mostly cancels between two forms of one formula. But a run scatters by about 0.02, or about its statistical error where that is larger, and such scatter doesn't cancel."]}, "notes": ["QMCPACK calculated the energy by diffusion Monte Carlo, with the nodes of LDA's orbitals, for the structure that r²SCAN+rVV10 relaxed, and moved no atom.", "The error is that of the walks' statistics and of the extrapolation from two supercells to an endless crystal, with an allowance for the fixed nodes and the pseudopotentials. That allowance, 0.06 eV per atom, mostly cancels between two forms of one formula. But a run scatters by about 0.02, or about its statistical error where that is larger, and such scatter doesn't cancel. The statistical error is a chosen aim, which longer walks would lower."], "values": {"cohesive_energy_by_diffusion_Monte_Carlo_in_eV_per_atom": 2.85, "correction_by_diffusion_Monte_Carlo_to_the_cohesive_energy_in_eV_per_atom": 0}, "structure": {"cell": {"a": 7.303}, "sites": [["Rb", "4a", 0, 0, 0], ["I", "4b", 0.5, 0.5, 0.5]], "relaxed_in": "r²SCAN+rVV10", "starting_structure": "a measured one from the Crystallography Open Database"}, "notes_on_the_results": {"notes": ["Cohesive energy by diffusion Monte Carlo: 2.85 ± 0.07 eV per atom, from free atoms with the same pseudopotentials, without zero-point motion.", "r²SCAN+rVV10 itself gives 2.85 eV per atom, so the correction by diffusion Monte Carlo is 0.00 ± 0.07.", "The walks were in supercells of 8 and 32 atoms at a time step of 0.025 Ha⁻¹, and in the smaller at 0.05 too. Their cohesive energies were first corrected in LDA, by −0.014 and −0.003 eV per atom for their k-points, and by −0.538 and −0.135 for their size, after Kwee, Zhang and Krakauer (2008). The extrapolation to an endless crystal then changes the larger's by +0.019, and that to no time step by +0.015. The walks' statistics alone give an error of 0.016. Spin–orbit coupling, which is left out, lowers the free atoms by about 0.16 eV per atom, by measured or calculated levels, so the cohesive energy of RbI is too high by up to about that much, here and in a functional alike."], "on_the_method": {"uncertainty_of_the_calculation": {"cohesive energy": "0.07 eV per atom"}}}, "run_times": {"this_calculation": ["Quantum ESPRESSO, LDA ground states without and with the KZK finite-size correction (2 atoms, 6×6×6 k-mesh, 160 Ry cutoff): 14 s on 16 vCPUs (AMD EPYC)."]}}